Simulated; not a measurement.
{"formula": "Pt2InSb", "space_group": "P-6m2", "property": "relaxed structure and formation energy", "method": {"name": "r²SCAN", "program": "our DFT code", "known_error": "On compounds other than oxides and halides in our tests, it missed measured formation enthalpies by 0.06 eV per atom and volumes by 1.6% on average. Its competing phases and elements may have used one too. Put on one zero, their energies agreed within 0.13 meV per atom in nine of ten, but about one magnetic run in fifty ended in another state."}, "notes": ["A learned potential took the relaxation's first steps, and DFT finished it. No distortion of lower symmetry was looked for, except any that an order of spins or orbitals brings, so the crystal may be unstable against one.", "The values with spin–orbit coupling rest on a further run, with no atom moved. All the others leave it out. In our tests on six compounds, our DFT code and VASP differed by 0.01 eV per atom on average in the coupling's effect on the formation energy.", "The hull is built from a list of measured and predicted phases of these elements, in the same method. Most of those were relaxed by a learned potential and then loosely by DFT, which in a few left the potential's cell as it was.", "In our tests the cohesive energies of 22 transition metals missed by 0.4 eV per atom on average, and a compound carries its elements' errors in proportion.", "The states at the Fermi level are averaged over about 0.1 eV.", "The formation energy is relative to fcc Pt, tetragonal In and rhombohedral Sb.", "Our list of phases has no other structure of this formula, so none was compared."], "structure": {"cell": {"a": 4.145, "c": 5.481}, "sites": [["Pt", "2g", 0, 0, 0.2514], ["In", "1c", "1/3", "2/3", 0], ["Sb", "1f", "2/3", "1/3", 0.5]], "relaxed_in": "r²SCAN", "before_relaxation": {"source": "a calculated one, made by putting other elements into a structure from the Materials Project or the Crystallography Open Database and relaxing it with the learned potential PET-OMat", "space_group": "P-6m2", "cell": {"a": 4.195, "c": 5.493}, "sites": [["Pt", "2g", 0, 0, 0.2513], ["In", "1c", "1/3", "2/3", 0], ["Sb", "1f", "2/3", "1/3", 0.5]]}}, "values": {"formation_energy_eV_per_atom": -0.572, "energy_above_hull_meV_per_atom": 0, "cohesive_energy_eV_per_atom": 4.65, "band_gap_eV": 0.0, "states_at_fermi_level_per_eV_per_atom": 0.36, "unenhanced_sommerfeld_coefficient_mJ_per_K2_per_mol_of_atoms": 0.86, "density_g_per_cm3": 12.76, "volume_Å3_per_atom": 20.39, "magnetic_order": "none", "formation_energy_with_spin_orbit_eV_per_atom": -0.536, "band_gap_with_spin_orbit_eV": 0.0, "states_at_fermi_level_with_spin_orbit_per_eV_per_atom": 0.37, "dimensions_of_bonding": 3, "is_polar": false, "nearest_neighbours_Å": {"Pt–Pt": 2.73, "Pt–Sb": 2.75, "Pt–In": 2.76}, "neighbours": {"Pt": "2 Pt at 2.73 and 2.76 Å, 3 Sb at 2.75 Å and 3 In at 2.76 Å", "In": "6 Pt at 2.76 Å", "Sb": "6 Pt at 2.75 Å"}, "shortest_distances_of_other_pairs_Å": {"In–Sb": 3.64}, "lowest_mixture_of_other_formulas": [{"formula": "Pt3In2Sb", "space_group": "Cmcm", "share_of_atoms": 0.5, "formation_energy_eV_per_atom": -0.605, "structure_is_from": "Alexandria"}, {"formula": "Pt3InSb2", "space_group": "Cmcm", "share_of_atoms": 0.5, "formation_energy_eV_per_atom": -0.537, "structure_is_by_analogy": true}], "energy_above_that_mixture_meV_per_atom": -1}, "notes_on_the_results": {"notes": ["The relaxed crystal is itself among the listed phases, one from OQMD.", "No lower state came from starting with parallel spins."]}, "run_times": {"relaxation_and_ground_state": ["Our DFT code, r²SCAN single point, 4 runs (4 atoms): from 8 s (567 k-points, light settings) to 14 s (567 k-points, spin-polarised, light settings) on 4 vCPUs (AMD EPYC), summing to 43 s.", "Our DFT code, r²SCAN relaxation (4 atoms, 567 k-points, 5 steps): 16 s on 4 vCPUs (AMD EPYC).", "Our DFT code, r²SCAN relaxation (4 atoms, 3,072 k-points, 4 steps): 17 s on 16 vCPUs (AMD EPYC).", "Our DFT code, r²SCAN single point with band energies (4 atoms, 700 k-points, bands at 218 k-points): 17 s on 4 vCPUs (AMD EPYC).", "Our DFT code, r²SCAN single point with density of states (4 atoms, 2,156 k-points): 18 s on 4 vCPUs (AMD EPYC).", "Our DFT code, r²SCAN+SOC single point with density of states (4 atoms, 2,156 k-points): 22 s on 16 vCPUs (AMD EPYC).", "Together these used 17 vCPU-minutes."]}}